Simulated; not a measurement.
{"formula": "TiTaMo4", "space_group": "Cmmm", "property": "electric field gradients and quadrupole couplings", "method": {"name": "r²SCAN", "program": "dft", "known_error": "In our tests on 74 crystals, 83 quadrupole couplings of various elements lay typically 10% from the measured ones, and within 25% four times in five, though small ones can be far off."}, "notes": ["The gradients are for atoms at rest. Vzz is the tensor's principal value of largest size. A coupling is the size of eQVzz/h, for the isotope's tabulated quadrupole moment Q (Stone, IAEA, INDC(NDS)-0833, 2021). A site's number counts its element's sites in the structure's order.", "Spin–orbit coupling is left out, which can move the gradients at and beside Ta. In our tests it moved some heavy elements' by next to nothing, and Bi's in Bi₂Se₃ by over half."], "caution": "Some of these results are doubtful; see the notes after them.", "values": {"sites": {"Ti": {"Vzz_1e21_V_per_m2": 0.57, "asymmetry": 0.53, "Vzz_axis": "along a", "isotope": "49Ti", "quadrupole_coupling_size_MHz": 3.38, "highest_NQR_line_MHz": 0.704}, "Ta": {"Vzz_1e21_V_per_m2": null}, "Mo1": {"Vzz_1e21_V_per_m2": -1.29, "asymmetry": 0.37, "isotope": "95Mo", "quadrupole_coupling_size_MHz": 0.687, "highest_NQR_line_MHz": 0.201}, "Mo2": {"Vzz_1e21_V_per_m2": -0.82, "asymmetry": 0.74, "isotope": "95Mo", "quadrupole_coupling_size_MHz": 0.434, "highest_NQR_line_MHz": 0.12}}}, "structure": {"cell": {"a": 4.467, "b": 9.619, "c": 4.468}, "sites": [["Ti", "2a", 0, 0, 0], ["Ta", "2c", 0.5, 0, 0.5], ["Mo", "4i", 0, 0.3269, 0], ["Mo", "4j", 0, 0.1715, 0.5]], "relaxed_in": "r²SCAN", "starting_structure": "a calculated one from the Alexandria database"}, "ground_state": {"method": "r²SCAN", "program": "dft", "energy_above_hull_meV_per_atom": 0, "magnetic_order": "none"}, "notes_on_the_results": {"notes": ["In 10²¹ V/m², Vzz comes out as +1.59 (asymmetry 0.54) at Ta. That isn't given as a value, since it changes much with the k-points.", "At Ti, a coarser mesh of k-points changes the gradient by 7%.", "At Mo1 and Mo2, a coarser mesh of k-points may change the gradient by up to a quarter, or by 0.04 × 10²¹ V/m² where it is small."]}, "run_times": {"this_property": ["r²SCAN single point with electric field gradients (6 atoms, 3,888 k-points): 17 s on 16 vCPUs (AMD EPYC).", "r²SCAN single point with electric field gradients (6 atoms, 1,890 k-points): 26 s on 4 vCPUs (AMD EPYC).", "Together these used 6.3 vCPU-minutes."]}}